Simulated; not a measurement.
{"formula": "Ti3V3Au2", "space_group": "R32", "property": "Mössbauer parameters", "of": {"nucleus": "197Au"}, "method": {"name": "r²SCAN", "program": "dft", "known_error": "Those of linear gold(I) were 11 to 38% too small, and those of square-planar gold(III) up to 1.9 mm/s off, most of all where the measured one is near zero. These runs use the DFT code's usual PAW data, as the ground state did."}, "notes": ["The hyperfine field rests on the calculated magnetic order, leaves out its orbital and dipolar parts, which can be as large, and isn't given as a value. It has hardly been tested at this nucleus, and may be several times off.", "Spin–orbit coupling is left out, which can move the gradients at and beside Au. In our tests it moved some heavy elements' by next to nothing, and Bi's in Bi₂Se₃ by over half.", "The gradients are those of the magnetic state, whose order, uneven filling of the orbitals or slight distortion can give a site a gradient or an asymmetry that the structure's symmetry forbids.", "The line was fitted to shifts from −1.47 to +2.45 mm/s, so one outside that range may be further off.", "The remaining notes are on the crystal's structure and ground state.", "A non-collinear magnetic order, of which none was calculated, may be lower.", "r²SCAN can give a metal moments that are too large, or that the real one lacks, and can choose the wrong order."], "values": {"sites": {"Au": {"isomer_shift_mm_per_s": null, "quadrupole_splitting_mm_per_s": -0.26, "Vzz_1e21_V_per_m2": -2.47, "asymmetry": 0, "Vzz_axis": "along c", "contact_hyperfine_field_T": null}}}, "structure": {"cell": {"a": 7.061, "c": 8.669}, "sites": [["Ti", "9d", 0.2573, 0, 0], ["V", "9e", 0.7578, 0, 0.5], ["Au", "6c", 0, 0, 0.2456]], "relaxed_in": "r²SCAN", "starting_structure": "a calculated one from the Open Quantum Materials Database"}, "ground_state": {"method": "r²SCAN", "program": "dft", "energy_above_hull_meV_per_atom": null, "magnetic_order": "antiferromagnetic"}, "notes_on_the_results": {"notes": ["The parameters are for atoms at rest. Velocities are for the γ ray of 77.3 keV. The splitting has the sign of eQVzz, for the ground level's tabulated quadrupole moment Q of +547 mb (Stone, IAEA, INDC(NDS)-0833, 2021).", "At Au the isomer shift comes out as +5.93 mm/s.", "At Au the calculation gives a contact hyperfine field of size 8.7 T.", "By Löwdin's projections in the DFT code, Au's d orbitals hold 9.45 electrons, and dxy + dx²−y² − (dxz + dyz)/2 − dz² is +0.01, with z along the axis of Vzz. These counts move charge from anions to cations, so they compare only between sites with like neighbours, and to about 0.03 electron. A positive imbalance makes Vzz more positive, but uneven p orbitals, which aren't counted, often outweigh it.", "The isomer shift is against a source in Pt, from the density at the nucleus by a straight line that is fitted to the measured shifts of 12 sites. It misses those by nearly a fifth of their range, so the shift isn't given as a value.", "The remaining notes are on the crystal's structure and ground state.", "We don't give the energy above the hull, which is in doubt."]}, "run_times": {"this_property": ["r²SCAN single point with electric field gradients (16 atoms, 9×9×9 k-mesh, spin-polarised): 2.6 min on 16 vCPUs (Intel Xeon).", "r²SCAN single point with electric field gradients on a coarser k-mesh as a check (16 atoms, 7×7×7 k-mesh, spin-polarised): 4.7 min on 4 vCPUs (Intel Xeon).", "r²SCAN single point (16 atoms, 7×7×7 k-mesh, spin-polarised): 48 s on 16 vCPUs (AMD EPYC).", "Together these used 73 vCPU-minutes."]}}